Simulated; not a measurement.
{"formula": "CaLa5Al3", "space_group": "P6_3/mcm", "property": "Bader charges", "method": {"name": "r²SCAN, with Bader's analysis of the density", "program": "our DFT code", "known_error": "In our tests on over 100 crystals, our DFT code's and VASP's mean charges of an element differed by 0.01 e in the median, and by about 0.3 e at most, in perchlorates, where our DFT code's match a calculation with all the electrons."}, "notes": ["Sites are numbered by element in the order of the structure's list, and are given only where an element's atoms differ by 0.05 e or more.", "A Bader charge is not an oxidation state: in a salt it's usually smaller, and in an alloy it also counts how the atoms share the space.", "Our own script averages the atoms' charges, and gives any maximum of the density on a bond between two like atoms of a non-metal or metalloid to those atoms.", "Electrons between the atoms, as in an electride, count as an atom's unless the density has a maximum there."], "values": {"mean_charges_e": {"Ca": 1.21, "La": 0.82, "Al": -1.77}, "charges_of_unlike_sites_e": {"La1": 0.79, "La2": 0.84}, "mean_basin_volumes_Å3": {"Ca": 17.0, "La": 28.3, "Al": 38.4}}, "structure": {"cell": {"a": 9.495, "c": 7.014}, "sites": [["Ca", "2b", 0, 0, 0], ["La", "4d", "1/3", "2/3", 0], ["La", "6g", 0.336, 0, 0.25], ["Al", "6g", 0.6717, 0, 0.25]], "relaxed_in": "r²SCAN", "starting_structure": "a calculated one from the Alexandria database"}, "ground_state": {"method": "r²SCAN", "program": "our DFT code", "energy_above_hull_meV_per_atom": 35, "magnetic_order": "none"}, "run_times": {"this_property": ["Our DFT code, r²SCAN single point with Bader charges (18 atoms, 189 k-points): 29 s on 4 vCPUs (AMD EPYC)."]}}